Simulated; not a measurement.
{"material": "A free film of tetragonal (P4₂/nmc) Hf0.5Zr0.5O2 with (112) faces, 7 layers of cations thick, at its crystal's own lattice, bare", "series": ["A free film of tetragonal (P4₂/nmc) Hf0.5Zr0.5O2 with (112) faces, at its crystal's own lattice, bare. What changes is the thickness.", "A free film of a compound in the phase tetragonal (P4₂/nmc) with (112) faces, 7 layers of cations thick, at its crystal's own lattice, bare. What changes is the compound.", "A free film of Hf0.5Zr0.5O2 with faces that come from the fluorite cube's {110}, 7 layers of cations thick, at its crystal's own lattice, bare. What changes is the phase and its face."], "method": "Plane-wave PAW DFT in VASP 6.6.1, with static nuclei and a 600 eV cutoff, on a neutral periodic film of Hf7Zr7O28 with 14 Å of vacuum and a dipole correction. It was cut from the crystal's r²SCAN+rVV10 structure (indexed on a cell of 3.580, 3.580 and 5.181 Å at 90.0°, 90.0° and 90.0°), with a face of 5.062 × 7.243 Å at 90.0°. Hf and Zr fill alternate planes, which cross the film. Energies are on a 2×1 k-mesh that is shifted off Γ. Levels are on a 2×2 one with Γ, which can miss a band's edge, and so are HSE06's energies, as differences from r²SCAN+rVV10's. One-shot HSE06 is HSE06's energy and levels on r²SCAN+rVV10's orbitals, without self-consistency. There is no vibrational energy, substrate or electrode. The learned potential PET-MAD, with an electrostatic term of ours, relaxed 232 arrangements of a face on 1 cut between the layers of cations, with the inside held, and then 47 whole films. It also relaxed 25 starts made from the forms that like films take at another thickness or strain, in a smaller cell or in a like compound, or from its own with Hf and Zr exchanged. With steps from PET-MAD, r²SCAN+rVV10 relaxed 10 structures, and this is the lowest that keeps the phase. The others ended +0.00, +0.08, -0.08, +0.09, +0.09, +0.09, +0.09, +0.10 and +0.33 eV from it. One that only DFT keeps may have little or no barrier against leaving its phase. No larger cell was searched, and no other phase unless this film or a like one fell into it. Every atom was free, with no symmetry. The other functionals' values are single points on that structure and on its crystal's. By our own marks, a film keeps its phase if at most a twentieth of its middle layers' bonds break, as few are new, and as vectors they lie within 0.3 Å of the crystal's on average, and keep 40% of the differences between their lengths. A bond that moves by over 1.2 Å counts as broken.", "known_errors": ["r²SCAN+rVV10's bare surface energies, as means over Wulff shapes, against 17 measured on oxides, nearly all by calorimetry on powders: 28% off on average (our mark is 25%), and 7 are too large in size; the changes between them are 79% off (mark 50%), and 37 of 49 go the right way. This missed our marks. The measurements disagree too: monoclinic ZrO2 has 3.45 J/m² by its heat of solution (Radha et al., 2009), and 1.93 by that of adsorbing water (Drazin and Castro, 2015).", "r²SCAN+rVV10's shifts of the outer atoms, against 18 from diffraction on TiO2, Al2O3, MgO and ZnO: 64% off on average (our mark is 40%), and 12 are too large in size; 16 of 18 have the right sign. This missed our marks.", "The crystals' ionisation energies in HSE06, one-shot or self-consistent, against 9 from photoemission on oxides and GaN: 7% off on average (our mark is 10%), and 3 are too large in size; the changes between them are 71% off (mark 50%), and 24 of 27 go the right way. This missed our marks.", "A search with twice the effort, from another seed, found a lower form, by over 0.02 J/m², in 0 of 40 bare films that keep their phase. The largest gain was 0.00 J/m², or 0% of their mean surface energy.", "The records give the forms so found, but a film with no such start may have missed as much.", "In PBEsol, Quantum ESPRESSO's energies for each area differ from VASP's by 1.1% on average, in 82 of our bare films.", "On average over the 306 of our bare Hf0.5Zr0.5O2 films that had both, one-shot HSE06 differs from self-consistent HSE06 by 0.2% in the energy for each area, +0.05 eV (+0.6%) in the ionisation energy and +0.13 eV (+2.4%) in the gap."], "doubts": ["Some of these results are doubtful; see the notes after them."], "thickness_at_the_crystal's_density_nm": 1.27, "r²SCAN+rVV10_phase": "Of the 80 bonds that its middle has as cut, it has broken 9, and it has made 0 new. As vectors they lie 0.34 Å from the crystal's, and have 114% of the differences between their lengths. The coordination there is 6.5. That fails our marks, as its faces' rearrangement reaches its middle. But we count it as keeping its phase, since each half lies within 0.2 Å of a face of our film of 10 layers, which passes them, and their surface energies agree within 0.05 J/m² in r²SCAN+rVV10. It is only metastable, as another film that was found lies 0.08 eV a cell (6 meV per cation) lower in r²SCAN+rVV10, at the same lattice. Of the 80 bonds that that one's middle has as cut, it has broken 8, and it has made 0 new. As vectors they lie 0.58 Å from the crystal's, and have -23% of the differences between their lengths. The coordination there is 6.5. So it has left its phase, as it was cut. Of the compound's crystals that we calculated, each turned and strained to fit, the nearest to its middle is tetragonal (P4₂/nmc), with the atoms a root-mean-square 0.32 Å off, and the next is polar orthorhombic (Pca2₁), at 0.48 Å. That is no close fit.", "energies": {"about": "The film's energy over that of its crystal, for the area of its two faces, so it's their mean.", "surface_energy_J_per_m2": {"r²SCAN+rVV10": 1.92, "r²SCAN": 1.648, "PBEsol": 1.557, "LDA": 1.836, "one-shot HSE06": 1.5, "HSE06": 1.5, "spread_as_percent_of_the_main_value": 22}, "the_compound's_usual_phase": "monoclinic (P2₁/c)", "the_film's_energy_over_that_phase's_crystal_meV_per_cation": {"r²SCAN+rVV10": 722.7, "r²SCAN": 652.9, "PBEsol": 615.8, "LDA": 685.0, "one-shot HSE06": 616.2, "HSE06": 615.4}, "its_own_crystal's_part_of_that_meV_per_cation": {"r²SCAN+rVV10": 94.9, "r²SCAN": 114.1, "PBEsol": 106.6, "LDA": 84.7, "one-shot HSE06": 125.9, "HSE06": 124.8}}, "r²SCAN+rVV10_stress": {"about": "The film's stress beyond its crystal's, as the mean of its two faces. It's positive where a face would shrink, and x is along the cell's first axis.", "surface_stress_N_per_m": {"xx": -3.37, "yy": 3.68, "xy": -0.01}}, "levels_eV": {"the_top's_vacuum_over_the_bottom's": {"r²SCAN+rVV10": -0.13, "r²SCAN": -0.13, "PBEsol": -0.12, "LDA": -0.12, "HSE06": -0.14}, "about_the_edges": "Against the vacuum beside each face. The film's own edges are its last filled and first empty levels, wherever in the film they lie. The crystal's edges are those of the bulk, placed by the mean potential at the middle layers' cations, so they leave out surface states and confinement.", "the_film's_own_edges": {"r²SCAN+rVV10": {"top": {"ionisation_energy": 6.49, "electron_affinity": 2.44}, "bottom": {"ionisation_energy": 6.62, "electron_affinity": 2.57}, "gap": 4.05}, "one-shot HSE06": {"top": {"ionisation_energy": 7.24, "electron_affinity": 1.97}, "bottom": {"ionisation_energy": 7.37, "electron_affinity": 2.1}, "gap": 5.26}, "HSE06": {"top": {"ionisation_energy": 7.18, "electron_affinity": 2.04}, "bottom": {"ionisation_energy": 7.32, "electron_affinity": 2.18}, "gap": 5.14}}, "the_crystal's_edges": {"r²SCAN+rVV10": {"top": {"ionisation_energy": 7.11, "electron_affinity": 2.29}, "bottom": {"ionisation_energy": 7.24, "electron_affinity": 2.42}, "gap": 4.82}, "one-shot HSE06": {"top": {"ionisation_energy": 7.81, "electron_affinity": 1.78}, "bottom": {"ionisation_energy": 7.95, "electron_affinity": 1.91}, "gap": 6.04}, "HSE06": {"top": {"ionisation_energy": 7.8, "electron_affinity": 1.86}, "bottom": {"ionisation_energy": 7.94, "electron_affinity": 2.0}, "gap": 5.94}}}, "r²SCAN+rVV10_structure": {"about": "Coordinations are Hoppe's effective ones, with their weighted bond lengths. An anion's charge is Bader's, with its hydrogens'. A face's anions are those down to 1.2 Å under its outer layer of cations.", "space_group_within_0.05_A": "P1", "its_cut_leaves_two_like_faces": true, "the_crystal": {"coordination": 6.7, "bond_A": 2.15, "bader_charge_e": 2.68, "anions": ["8 O on 4 cations at 2.22 Å, -1.34 e"]}, "layers_of_cations_from_the_top": {"coordination": [5.2, 5.8, 6.6, 6.2, 6.6, 5.8, 5.2], "bond_A": [2.073, 2.092, 2.135, 2.13, 2.138, 2.094, 2.074], "bader_charge_e": [2.59, 2.64, 2.67, 2.67, 2.67, 2.64, 2.59]}, "spacings_between_them_A": [1.47, 2.089, 1.732, 1.815, 2.069, 1.483], "their_changes_from_the_crystal's_percent": [-18.8, 15.4, -4.3, 0.3, 14.3, -18.1], "each_face's_anions_and_any_foreign_ones_inside": {"top": ["2 O on 2 cations at 2.01 Å, -1.25 e", "2 O on 3 cations at 2.11 Å, -1.31 e"], "bottom": ["2 O on 2 cations at 2.01 Å, -1.25 e", "2 O on 3 cations at 2.11 Å, -1.31 e"]}, "cell_A": [[5.062, 0.0, 0.0], [0.0, 7.243, 0.0], [0.0, 0.0, 26.2]], "fractional_positions": {"O": "0.3659 0.3279 0.7336; 0.8506 0.9259 0.7240; 0.3704 0.8127 0.7044; 0.8158 0.3150 0.7008; 0.8543 0.6092 0.6555; 0.2699 0.1116 0.6467; 0.3468 0.5088 0.6382; 0.7626 0.0628 0.6318; 0.2168 0.8229 0.5829; 0.7744 0.3793 0.5757; 0.6993 0.7952 0.5613; 0.2582 0.2988 0.5605; 0.7199 0.0946 0.5110; 0.2180 0.6001 0.5025; 0.2231 0.0268 0.4978; 0.7149 0.5331 0.4922; 0.7196 0.8327 0.4428; 0.2646 0.3290 0.4408; 0.7793 0.2510 0.4264; 0.2470 0.8092 0.4154; 0.7744 0.5678 0.3698; 0.3585 0.1230 0.3626; 0.2807 0.5156 0.3541; 0.8634 0.0184 0.3470; 0.8294 0.3136 0.3012; 0.3828 0.8168 0.2963; 0.8629 0.7024 0.2770; 0.3837 0.3012 0.2664", "Zr": "0.5421 0.5449 0.7043; 0.0402 0.8542 0.6605; 0.4683 0.0451 0.5731; 0.9781 0.3149 0.5002; 0.4806 0.5838 0.4277; 0.0542 0.7747 0.3404; 0.5554 0.0843 0.2969", "Hf": "0.5596 0.0963 0.7036; 0.0130 0.3386 0.6351; 0.4724 0.5664 0.5630; 0.9573 0.8151 0.5038; 0.4817 0.0566 0.4377; 0.0235 0.2897 0.3671; 0.5723 0.5321 0.2974"}}, "notes_on_the_results": {"doubts": ["No barrier towards the lower film was calculated, so this one may only rest on a shoulder on the way there."]}, "run_times": ["a crystal's r²SCAN+rVV10 relaxation in VASP, with steps from PET-MAD, 5 runs (12 to 24 atoms): 246 to 776 s each on 16 vCPUs (AMD EPYC, Intel Xeon).", "a search of the faces with the learned potential PET-MAD, 2 runs (42 atoms): 190 to 424 s each on 16 vCPUs (AMD EPYC, Intel Xeon).", "a film's r²SCAN+rVV10 relaxation in VASP, with steps from PET-MAD, 11 runs (42 atoms): 307 to 2,172 s each on 16 vCPUs (AMD EPYC, Intel Xeon).", "relaxations with the learned potential PET-MAD, 3 runs (42 atoms): 73 to 162 s each on 8 vCPUs (AMD EPYC, Intel Xeon).", "a film's single points in VASP, in r²SCAN+rVV10, r²SCAN, PBEsol and the LDA, with Bader's charges by critic2 (42 atoms): 626 s on 16 vCPUs (Intel Xeon).", "a film's one-shot HSE06 single point in VASP, after one in r²SCAN+rVV10 (42 atoms): 578 s on 16 vCPUs (Intel Xeon).", "a film's HSE06 single point in VASP, after one in r²SCAN+rVV10 (42 atoms): 3,803 s on 32 vCPUs (AMD EPYC).", "a crystal's single points in VASP, in r²SCAN+rVV10, r²SCAN, PBEsol and the LDA, with Bader's charges by critic2 (12 atoms): 160 s on 8 vCPUs (Intel Xeon).", "a crystal's one-shot HSE06 single point in VASP, after one in r²SCAN+rVV10, 3 runs (12 atoms): 203 to 254 s each on 8 vCPUs (AMD EPYC).", "a crystal's HSE06 single point in VASP, after one in r²SCAN+rVV10, 3 runs (12 atoms): 899 to 1,123 s each on 32 vCPUs (AMD EPYC).", "a crystal's single points in VASP, in r²SCAN+rVV10, r²SCAN, PBEsol and the LDA, with Bader's charges by critic2, 2 runs (12 atoms): 192 to 322 s each on 16 vCPUs (AMD EPYC)."]}